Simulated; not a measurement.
{"formula": "CuAl5S8", "space_group": "F-43m", "property": "surface energy and band edges", "of": {"face": "(1 0 0)", "terminations": ["half a plane of Cu, with 2 S at 1.16 Å beneath it as cut", "half a plane of Cu, with 2 S at 1.16 Å beneath it as cut"]}, "method": {"name": "r²SCAN on a slab, with HSE06 for the band edges that are marked so", "program": "dft", "known_error": "In our tests on ten faces, ionisation energies were on average 0.4 eV off in HSE06 and 0.8 in r²SCAN, and up to 1.1 and 1.7 too low (MgO), and seven faces' affinities 0.3 and 0.4 eV off on average, and up to 0.9 and 1.2; the surface energy is untested."}, "notes": ["The cut leaves half of one plane on each side, and a face that ends in a whole plane can have very different values.", "The cut breaks 8.1 Al–S (2.48 Å) and 4.0 Cu–S (2.27 Å) bonds per nm², for the two new faces together.", "The slab's two sides end in the same planes, but their atoms may lie differently, so its energy and stress are their means, and any pair of numbers has one for each.", "The slab is bare and stoichiometric. A learned potential (PET-OMat) chose its cut and starting positions, from which r²SCAN relaxed it, with its middle held. A reconstruction may have been missed.", "The remaining notes are on the crystal's structure and ground state.", "r²SCAN puts Cu's and Ag's filled d levels too high, so such a compound's gap is typically 0.6 to 1.1 eV too narrow, and can close."], "values": {"mean_surface_energy_J_per_m2": 0.44, "ionisation_energy_eV": [5.45, 5.42], "electron_affinity_eV": [3.67, 3.64], "ionisation_energy_hse06_eV": [6.06, 6.03], "electron_affinity_hse06_eV": [3.57, 3.54], "mean_tensile_surface_stress_averaged_over_directions_N_per_m": 1.1, "outer_atoms_move_out_from_slab_middle_A": [{"Cu": -0.83}, {"Cu": -0.84}]}, "structure": {"cell": {"a": 9.956}, "sites": [["Cu", "4a", 0, 0, 0], ["Al", "4c", 0.25, 0.25, 0.25], ["Al", "16e", 0.6317, 0.6317, 0.6317], ["S", "16e", 0.3832, 0.3832, 0.3832], ["S", "16e", 0.8683, 0.8683, 0.8683]], "relaxed_in": "r²SCAN", "starting_structure": "a calculated one from the Materials Project", "slab": {"atoms": 140, "thickness_A": 24.9, "surface_cell": {"a": 7.04, "b": 14.08, "gamma": 90.0}}}, "ground_state": {"method": "r²SCAN", "program": "dft", "energy_above_hull_meV_per_atom": 0, "magnetic_order": "none"}, "run_times": {"this_property": ["The learned potential PET-OMat, first guess at the structure, which DFT may not use (14 atoms): 23 s on 4 vCPUs (AMD EPYC).", "The learned potential PET-OMat, screening and relaxations of candidate slabs, 4 runs (at most 128 atoms): from 57 s (1 face) to 6.2 min (8 faces) on 16 vCPUs, summing to 11 min.", "r²SCAN single point, 20 runs: from 12 s (42 atoms, 9 k-points, cell with vacuum) to 6.9 min (112 atoms, 30 k-points, cell with vacuum) on 16 vCPUs, summing to 42 min.", "r²SCAN single point, 10 runs: from 14 s (14 atoms, 45 k-points) to 6.3 min (14 atoms, 900 k-points) on 4 vCPUs (Intel Xeon), summing to 16 min.", "r²SCAN single point (84 atoms, 6 k-points, cell with vacuum): 4 s on one H100 GPU.", "r²SCAN relaxation in a fixed cell, 5 runs (cell with vacuum): from 39 s (70 atoms, 6 k-points, 5 steps) to 3.9 min (112 atoms, 4 k-points, 8 steps) on 16 vCPUs, summing to 9.9 min.", "r²SCAN relaxation in a fixed cell (42 atoms, 6 k-points, cell with vacuum, 6 steps): 54 s on 4 vCPUs (Intel Xeon 6975P-C).", "r²SCAN single point with band energies, 3 runs (bands at 14 k-points, cell with vacuum): from 66 s (70 atoms, 9 k-points) to 6.7 min (112 atoms, 9 k-points) on 16 vCPUs (Intel Xeon), summing to 12 min.", "r²SCAN single point with band energies, 2 runs (14 atoms, bands at 1 k-point): 6 s (3×3×3 k-mesh) and 10 s (4×4×4 k-mesh) on 4 vCPUs (Intel Xeon).", "HSE06 single point with band energies (14 atoms, 4×4×4 k-mesh, bands at 1 k-point): 21 s on 16 vCPUs (AMD EPYC).", "HSE06 single point, 3 runs (cell with vacuum): from 45 s (42 atoms, 4 k-points) to 4.2 min (70 atoms, 4 k-points) on 16 vCPUs (Intel Xeon), summing to 6.8 min.", "Together these used 23 vCPU-hours and 4 s of an H100.", "These runs were for 7 cuts of its faces together."]}}